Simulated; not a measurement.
{"formula": "CeO2", "space_group": "Fm-3m", "property": "the band gap in LAK, TASK, mTASK or HLE17, semilocal stand-ins for a hybrid", "method": {"name": "a meta-GGA made for gaps, starting from the crystal as relaxed in r²SCAN", "program": "VASP 6.6.1", "settings": {"functional": "LAK"}, "run_in": "LAK", "in_general": "Each meta-GGA is self-consistent on the ground state's structure and magnetic order, without spin–orbit coupling. In our tests against measured gaps, mean errors for s–p semiconductors and wide-gap insulators were: TASK +0.1 and −0.5 eV, mTASK +0.4 and +0.5, LAK −0.2 and −2.4, HLE17 −0.3 and −1.7, and r²SCAN −0.6 and −2.5. All were low for oxides with empty d shells, and TASK averaged −0.7 in oxides and fluorides. VASP gives the levels, and our own scripts find the band edges. Any check in GPAW calls Libxc through a wrapper of our own for LAK and HLE17, and makes some of its PAW files afresh.", "caveats": ["In an insulator, potentials of this kind put the f levels of Ce too near the Fermi level. So a real gap that involves them usually comes out too small, and is often missing where the shell holds electrons."]}, "notes": ["In an insulator, potentials of this kind put the f levels of Ce too near the Fermi level. So a real gap that involves them usually comes out too small, and is often missing where the shell holds electrons."], "values": {"band_gap_in_LAK_in_eV": 2.27, "excess_of_the_least_direct_gap_over_the_band_gap_in_LAK_in_eV": 0.1}, "structure": {"cell": {"a": 5.438}, "sites": [["Ce", "4a", 0, 0, 0], ["O", "8c", 0.25, 0.25, 0.25]], "relaxed_in": "r²SCAN", "starting_structure": "a measured one from the Crystallography Open Database"}, "notes_on_the_results": {"notes": ["Band gap in LAK, by VASP, on the structure that r²SCAN gave: 2.27 eV, indirect, from a point near k = (0.53, 0.53, 0) to L. The least direct gap is 2.37 eV, at a point near k = (0.57, 0.57, 0). Here k is in the reciprocal axes of the conventional cell.", "Band gap in r²SCAN itself, by our DFT code in the ground state: 2.20 eV, indirect, from a point near k = (0.53, 0.53, 0) to L."]}, "run_times": {"this_calculation": ["VASP, LAK ground state and band-edge search (3 atoms, 6×6×6 k-mesh): 44 s on 16 vCPUs (AMD EPYC)."]}}